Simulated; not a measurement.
{"formula": "K2SrNpS4", "space_group": "P2/m", "property": "refractive index and optical absorption", "method": {"name": "r²SCAN+rVV10 by independent particles, moved to HSE06's gap, without excitons, local fields, phonons or spin–orbit coupling", "program": "dft", "known_error": "We have no test on magnets, and in our tests on 54 other crystals with direct gaps over 1.2 eV, it missed the refractive index measured below the gap by 3% on average."}, "notes": ["Spin–orbit coupling, which is left out, splits a partly filled f shell, and may change the gap and this spectrum markedly.", "The onsets share the error of HSE06's gap. We have no test on such magnets, and in our tests on four magnetic dioxides of actinides HSE06 missed the measured gap by 0.3 eV on average.", "Coordinates of k are in the reciprocal axes of the conventional cell.", "The remaining notes are on the crystal's structure and ground state.", "A partly filled 5f shell has several states in r²SCAN, and a calculation can end in one that is up to 0.1 eV per atom above the lowest, with another gap and another ranking of the magnetic orders.", "The ground state's moments on neptunium are the spins alone, without the orbital moments that spin–orbit coupling brings. The real moments on neptunium, and their order, may be quite different, or they may vanish.", "r²SCAN puts the filled 5f levels of neptunium too high and the empty ones too low, so the real gap may be much wider than r²SCAN's.", "r²SCAN+rVV10 can choose the wrong magnetic order, or give one to a crystal that really has none."], "caution": "Some of these results are doubtful; see the notes after them.", "structure": {"cell": {"a": 7.315, "b": 4.164, "c": 7.588, "beta": 108.09}, "sites": [["K", "1a", 0, 0, 0], ["K", "1e", 0.5, 0.5, 0], ["Sr", "1f", 0, 0.5, 0.5], ["Np", "1g", 0.5, 0, 0.5], ["S", "2m", 0.2645, 0, 0.7083], ["S", "2n", 0.2837, 0.5, 0.2955]], "relaxed_in": "r²SCAN+rVV10", "starting_structure": "a calculated one from the Alexandria database"}, "values": {"refractive_index_at_long_wavelengths": 2.08, "electronic_permittivity": 4.33, "refractive_index_at_589_nm": 2.18, "refractive_index_at_589_nm_by_polarisation": {"at 37° from c": 2.04, "at 19° from a": 2.25, "along b": 2.25}, "birefringence_at_long_wavelengths": 0.156, "birefringence_at_589_nm": 0.206, "abbe_number": null, "onset_of_direct_absorption_at_1_per_μm_eV": 2.68, "onset_above_band_gap_eV": 0.39, "onset_of_direct_absorption_at_10_per_μm_eV": 3.27, "direct_absorption_at_589_nm_per_μm": 0, "efficiency_of_an_ideal_solar_cell_0.5_μm_thick_by_direct_absorption_percent": 6.8}, "ground_state": {"method": "r²SCAN+rVV10", "program": "dft", "energy_above_hull_meV_per_atom": 26, "magnetic_order": "ferromagnetic", "kind_of_order_is_decided_in_this_method": false}, "notes_on_the_results": {"notes": ["Every transition is moved up by 1.61 eV, which makes the least direct gap 2.65 eV, as in HSE06. The band gap in HSE06 is 2.29 eV, and without phonons nothing is absorbed between the two.", "The transition across r²SCAN+rVV10's least direct gap, at the zone-boundary point k = (0.5, 0.5, 0), is forbidden or nearly so: its Kane energy 2|p|²/m is under 0.01 eV. The first transition at that point whose mean Kane energy is 1 eV or more lies 2.00 eV higher.", "Some polarisation reaches 1 per μm at 2.67 eV, and at 3.04 eV all of them do, a spread of 0.37 eV. The first polarisation lies at 4° from a and the last nearly perpendicular to the ab plane, 79° apart. In between, the strongest absorption falls back to 1.8 per μm, at 2.98 eV.", "Up to 10 eV, the mean ε₂, smoothed by 0.1 eV, has 5 peaks, of which the lowest in energy and the most prominent are 1.4 at 3.3 eV, 1.7 at 3.8 eV, 4.2 at 6.7 eV and 5.3 at 9.7 eV.", "The mean index rises by 0.1116 from 656 to 486 nm, for an Abbe number of 10.6, which doesn't count, since the crystal absorbs at or near those wavelengths.", "Sunlight (AM1.5G) offers 9.1 mA/cm² above the band gap of 2.29 eV, of which a film 500 nm thick on a mirror, with no reflection at its front, absorbs 3.8 by direct transitions. With only the radiative loss of a perfect absorber with that gap, a film's efficiency would be 6.8%. With so indirect a gap a real film also absorbs with a phonon's help, as silicon does, and could be far more efficient. That is as uncertain as the absorption near the edge.", "The shift exceeds the gap that it corrects, so the strength of the absorption near the edge is uncertain. Where that absorption is strong, the index is uncertain too, even at long wavelengths. In a magnet one shift for all transitions is crude, and those within an ion's own shell, which colour many such crystals, are missing. With Np, spin–orbit coupling could lower the edge by anything from almost nothing to about 1.2 eV, and no value from this spectrum is corrected for that. If p, d or f levels of Np form a band edge, spin–orbit coupling mixes them, which can brighten a weak or forbidden transition, though not one that parity forbids, and can shrink the spread between polarisations. r²SCAN+rVV10 misplaces the f levels of Np, so the transitions from or to them are unreliable.", "The remaining notes are on the crystal's structure and ground state.", "The magnetic order is undecided, since the lowest states are too close to rank with confidence."]}, "run_times": {"this_property": ["HSE06 single point with band energies, 2 runs (8 atoms, 45 k-points, bands at 8 k-points, spin-polarised): 2.7 to 2.9 min each on 16 vCPUs (Intel Xeon).", "PBEsol+U single point, 2 runs (8 atoms, 12 k-points, spin-polarised): 5 to 8 s each on 4 vCPUs (AMD EPYC).", "PBEsol+U search for the lowest filling of the orbitals (8 atoms, 12 k-points, spin-polarised, light settings): 39 s on 4 vCPUs (AMD EPYC).", "r²SCAN+rVV10 single point with independent-particle optics, 2 runs (8 atoms, 200 k-points, spin-polarised): 71 s (1 k-point for the optics, 30 empty bands) and 5.5 min (57 empty bands, k·p interpolation between the k-points) on 16 vCPUs (Intel Xeon).", "Together these used 3.3 vCPU-hours."]}}